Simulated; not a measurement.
{"subject": "a clean grain boundary", "material": "Ta (bcc)", "boundary": "Σ9 (552)/(-1-12)[1-10] asymmetric tilt boundary", "method": "Plane-wave PAW DFT in our DFT code, at 0 K, without vibrations or spin–orbit coupling. The cell is a periodic bicrystal of 122 atoms, with two equivalent boundaries about 14 Å apart. r²SCAN relaxed its atoms (to 0.01 eV/Å, from a shaken start in place of the program's test for saddles) and its third vector, with the other two held at r²SCAN's bulk lattice. The boundary's energy is the bicrystal's excess over the perfect crystal, on the same k-points in the plane. The work of separation is the energy to part one boundary into two faces in the same repeat, so it has no plastic work and no larger reconstruction. The faces are as the cut leaves them, and may keep part of the boundary. r²SCAN relaxed the faces on a coarser mesh, and their energy is on the bicrystal's. The values in PBEsol and RPBE are single points on r²SCAN's structures, scaled evenly to each method's own bulk volume. The bicrystal's mesh has 48 k-points, a Gaussian smearing of 0.15 eV is extrapolated to none, and the smooth cutoff's middle is 450 eV in r²SCAN, 450 eV in PBEsol and 450 eV in RPBE. The search for lower electronic states was on for these energies.", "search": "Potentials only proposed the structures. 3,825 trials, many with annealing, varied the grains' slide and the boundary's number of atoms, in repeats of up to 2 coincidence cells. Most ran on the learned potential NEP89, and the learned potential PET-MAD ranked the best. The first two searches, which were independent, ended on the same energy. r²SCAN relaxed 8 candidates, and this is the lowest that ended soundly, or the simplest within 0.003 J/m² plus 0.7% of it. The cut is the weakest that the potential found among 95 flat and wavy ones, with the two weakest compared in r²SCAN.", "lab_check": "This sort missed its lab check, of clean boundaries in metals. The median of three of our higher-energy boundaries stood for a polycrystal. The energies were measured hot, and ours are at 0 K. Works of separation are unchecked.", "our_tests": "These are of samples from all our crystals. Of 62 boundaries searched again, about three times as long and from other seeds, 4 fell by 3 to 5% in energy and no other by over 1%. In 30, grains 1.7 times as thick changed the energy by 1.3% on average (at most 6.5%), and the excess volume by 0.03 Å (10% of its mean). Relaxing 13 again, with no symmetry and the program's own tolerances and test for saddles, left 12 within 0.5%, while one grain of the other transformed. On six, VASP's r²SCAN was within 3% of our DFT code's in the work of separation, and in the energy within 4%, or 0.003 J/m² for a twin of 0.02.", "doubts": ["Some of these results are doubtful; see the notes after them."], "geometry": {"disorientation_deg": 38.9, "lower_grain's_directions": {"x": "[1-10]", "y": "[11-5]"}, "r²SCAN_lattice_constants_A": [3.305, 3.305, 3.305], "in_series": ["the misorientation of the (114) twin, on other planes through [1-10], at 54.7° (the plane's inclination to (114))"]}, "boundary_energy_J_m2": {"r²SCAN": 1.338, "PBEsol": 1.402, "RPBE": 1.229}, "work_of_separation_J_m2": {"r²SCAN": 4.42, "PBEsol": 4.47, "RPBE": 3.79}, "agreement": "The methods agree on the sign of the boundary's energy, and span 13% of r²SCAN's value. The methods agree on the sign of the work of separation, and span 15% of r²SCAN's value.", "r²SCAN_plain_faces": {"about": "r²SCAN relaxed the perfect crystal's slab, 14 Å thick or more and in its smallest repeat, at the flat cut on this plane that the potential found weakest. Where the grains' planes differ, it's the mean of their two slabs. The work to those faces is the work of that cleaving less the boundary's energy.", "work_of_cleaving_the_perfect_crystal_J_m2": 5.73, "work_of_separation_to_those_faces_J_m2": 4.39}, "r²SCAN_form": {"about": "A bond joins atoms within 3.99 Å. An atom is disturbed if its nearest shells, of twelve or more atoms, lie, as a root mean square, over a tenth of the shortest bond from their places in either grain. A hole's radius is the distance from its middle to the nearest nucleus. Counts are for one boundary.", "excess_volume_A3_per_A2": 0.22, "repeat_in_coincidence_cells": 2, "repeat's_area_A2": 80.3, "the_boundary's_plane_is": "no mirror or glide plane", "disturbed_atoms_per_nm2": 39.9, "net_bonds_missing_per_nm2": 6.2, "bonds_cut_in_separation_per_nm2": 58.6, "shortest_distances_A": {"bicrystal": {"Ta–Ta": 2.55}, "bulk": {"Ta–Ta": 2.86}}, "roomiest_hole's_radius_A": {"bicrystal": 2.09, "bulk": 1.85}}, "r²SCAN_sites": {"about": "The 12 most disturbed of the boundary's unlike sites, and then the bulk's.", "columns": ["element", "height_over_the_boundary_A", "in_each_repeat", "bonds", "shortest_bond_A", "mean_bond_A", "voronoi_volume_A3", "bader_charge_e"], "rows": [["Ta", -0.76, 2, 14, 2.71, 3.09, 17.9, -0.1], ["Ta", 0.4, 1, 11, 2.55, 2.97, 18.8, -0.16], ["Ta", 0.97, 2, 16, 2.87, 3.24, 20.0, 0.14], ["Ta", 1.41, 2, 13, 2.77, 3.06, 18.4, -0.16], ["Ta", 1.39, 2, 13, 2.8, 3.03, 18.6, 0.02], ["Ta", 0.1, 1, 12, 2.77, 2.9, 16.8, -0.16], ["Ta", -0.03, 1, 12, 2.74, 2.91, 17.1, -0.13], ["Ta", 2.09, 1, 16, 2.87, 3.2, 19.9, 0.29], ["Ta", -1.39, 2, 13, 2.81, 2.99, 18.0, 0.06], ["Ta", -0.17, 1, 14, 2.79, 3.2, 19.5, -0.17], ["Ta", -3.05, 1, 16, 2.8, 3.19, 19.6, 0.27], ["Ta", 2.95, 1, 13, 2.59, 3.06, 18.2, -0.14], ["Ta", "bulk", null, 14, 2.86, 3.05, 18.0, 0.0]]}, "r²SCAN_other_forms": [{"repeat_in_coincidence_cells": 2, "boundary_energy_J_m2": 1.342, "excess_volume_A3_per_A2": 0.21}, {"repeat_in_coincidence_cells": 2, "boundary_energy_J_m2": 1.347, "excess_volume_A3_per_A2": 0.23}], "r²SCAN_structure": {"about": "The relaxed bicrystal, in Cartesian Å. One boundary lies at z = 13.94, and the other at about 0.", "cell": [[9.347, 0.0, 0.0], [0.0, 8.586, 0.0], [-4.674, 2.402, 27.883]], "atoms": ["Ta 0.00 1.06 0.26", "Ta 6.22 1.81 0.32", "Ta 3.13 1.81 0.32", "Ta 2.24 7.76 0.95", "Ta 7.11 7.76 0.95", "Ta 4.67 6.14 1.31", "Ta 7.04 4.52 1.46", "Ta 2.30 4.52 1.46", "Ta 0.00 6.15 1.60", "Ta 0.00 2.98 2.34", "Ta 4.67 3.08 2.37", "Ta 4.67 8.63 2.61", "Ta 2.25 1.44 2.86", "Ta 7.10 1.44 2.86", "Ta 0.00 8.40 3.18", "Ta 6.98 6.81 3.59", "Ta 2.37 6.81 3.59", "Ta 4.67 5.27 4.03", "Ta 0.00 5.21 4.11", "Ta 6.96 3.71 4.49", "Ta 2.39 3.71 4.49", "Ta 4.67 2.04 4.98", "Ta 0.00 2.06 5.00", "Ta 2.34 9.05 5.43", "Ta 7.00 9.05 5.43", "Ta 4.67 7.50 5.77", "Ta 0.00 7.46 5.83", "Ta 2.35 5.89 6.32", "Ta 6.99 5.89 6.32", "Ta 4.67 4.29 6.75", "Ta 0.00 4.29 6.75", "Ta 6.99 2.70 7.19", "Ta 2.35 2.70 7.19", "Ta 0.00 1.12 7.67", "Ta 4.67 1.09 7.73", "Ta 7.00 8.12 8.07", "Ta 2.34 8.12 8.07", "Ta 0.00 6.53 8.50", "Ta 4.67 6.55 8.52", "Ta 2.39 4.88 9.01", "Ta 6.96 4.88 9.01", "Ta 0.00 3.37 9.39", "Ta 4.67 3.32 9.48", "Ta 2.37 1.78 9.91", "Ta 6.98 1.78 9.91", "Ta 0.00 8.77 10.32", "Ta 7.10 7.15 10.64", "Ta 2.25 7.15 10.64", "Ta 4.67 8.55 10.89", "Ta 4.67 5.50 11.13", "Ta 0.00 5.61 11.16", "Ta 0.00 2.43 11.90", "Ta 2.30 4.06 12.04", "Ta 7.04 4.06 12.04", "Ta 4.67 2.45 12.19", "Ta 7.11 9.41 12.55", "Ta 2.24 9.41 12.55", "Ta 3.13 6.78 13.18", "Ta 6.22 6.78 13.18", "Ta 0.00 7.52 13.24", "Ta 0.00 4.63 13.77", "Ta 4.67 4.58 13.91", "Ta 4.67 8.98 14.04", "Ta 0.00 1.69 14.34", "Ta 2.91 2.51 14.91", "Ta 6.44 2.51 14.91", "Ta 2.12 8.29 15.33", "Ta -2.12 8.29 15.33", "Ta 2.24 5.26 15.35", "Ta -2.24 5.26 15.35", "Ta 4.67 6.87 16.04", "Ta 0.00 4.05 16.60", "Ta 0.00 6.85 16.62", "Ta 4.67 4.08 16.71", "Ta 4.67 9.73 16.77", "Ta 0.00 9.83 16.89", "Ta -2.32 3.12 17.92", "Ta 2.32 3.12 17.92", "Ta -2.35 6.00 18.02", "Ta 2.35 6.00 18.02", "Ta -2.35 8.82 18.06", "Ta 2.35 8.82 18.06", "Ta 4.67 7.87 19.29", "Ta 0.00 7.88 19.35", "Ta 4.67 5.01 19.35", "Ta 0.00 5.03 19.35", "Ta 4.67 2.20 19.36", "Ta 0.00 2.21 19.42", "Ta 2.33 4.07 20.67", "Ta -2.33 4.07 20.67", "Ta 2.34 9.79 20.69", "Ta -2.34 9.79 20.69", "Ta 2.34 6.92 20.71", "Ta -2.34 6.92 20.71", "Ta 4.67 8.78 21.97", "Ta 0.00 8.79 22.03", "Ta 4.67 5.96 22.03", "Ta 0.00 5.98 22.03", "Ta 4.67 3.11 22.04", "Ta 0.00 3.12 22.10", "Ta -2.32 2.17 23.32", "Ta 2.32 2.17 23.32", "Ta -2.32 4.99 23.37", "Ta 2.32 4.99 23.37", "Ta -2.35 7.87 23.47", "Ta 2.35 7.87 23.47", "Ta 4.67 9.75 24.49", "Ta 0.00 9.84 24.61", "Ta 0.00 6.91 24.67", "Ta 4.67 4.13 24.76", "Ta 4.67 6.94 24.79", "Ta 0.00 4.12 25.35", "Ta 2.44 5.73 26.03", "Ta -2.44 5.73 26.03", "Ta 2.55 2.70 26.05", "Ta -2.55 2.70 26.05", "Ta 1.77 8.48 26.47", "Ta -1.77 8.48 26.47", "Ta 4.67 9.29 27.04", "Ta 0.00 10.60 27.34", "Ta 0.00 6.40 27.47", "Ta 4.67 6.35 27.61"]}, "notes_on_the_results": {"doubts": ["The grains are distorted even in their middles (an atom's neighbours lie up to 0.17 Å from their places), so the two boundaries interact. ", "Its other forms may differ from it only in their grains' thickness.", "In r²SCAN the cleaved cell is spin-polarised."]}, "run_times": ["search for the boundary's low forms, on the learned potential NEP89 (in LAMMPS) and the learned potential PET-MAD, 2 runs: 804 to 862 s each on 16 vCPUs (AMD EPYC).", "r²SCAN relaxation of the bulk, in our DFT code (1 atoms): 16 s on 16 vCPUs (AMD EPYC).", "r²SCAN relaxation of one form of the boundary, with single points of it and of the perfect crystal, in our DFT code, 8 runs (58 to 128 atoms): 356 to 3,672 s each on 16 vCPUs (AMD EPYC, AMD EPYC 9755, AMD EPYC 9R45, Intel Xeon, Intel Xeon 6975P-C).", "r²SCAN single points of the bicrystal and the perfect crystal, in our DFT code (122 atoms): 5,149 s on 32 vCPUs (Intel Xeon).", "search for the weakest cut, on the learned potential PET-MAD (122 atoms): 188 s on 16 vCPUs (AMD EPYC).", "r²SCAN relaxation and single point of the cleaved cell, in our DFT code, in which at least one calculation stopped for want of memory (122 atoms): 8,571 s on 32 vCPUs (Intel Xeon).", "r²SCAN relaxation and single point of the cleaved cell, in our DFT code (122 atoms): 541 s on one H100.", "r²SCAN relaxation and single point of the cleaved cell, in our DFT code (122 atoms): 10,196 s on 32 vCPUs (AMD EPYC).", "PBEsol relaxation of the bulk, in our DFT code (1 atoms): 15 s on 16 vCPUs (AMD EPYC).", "PBEsol single points of the bicrystal and the perfect crystal, in our DFT code (122 atoms): 135 s on one H100.", "PBEsol single point of the cleaved cell, in our DFT code (122 atoms): 59 s on one H100.", "RPBE relaxation of the bulk, in our DFT code (1 atoms): 19 s on 16 vCPUs (AMD EPYC).", "RPBE single points of the bicrystal and the perfect crystal, in our DFT code (122 atoms): 97 s on one H100.", "RPBE single point of the cleaved cell, in our DFT code (122 atoms): 60 s on one H100.", "r²SCAN single points of the bicrystal and the perfect crystal, in our DFT code, 2 runs (120 to 124 atoms): 134 to 140 s each on one H100.", "search for the perfect crystal's weakest flat cut, on the learned potential PET-MAD (32 atoms): 20 s on 8 vCPUs (AMD EPYC).", "r²SCAN relaxation and single point of the cleaved cell, in our DFT code (32 atoms): 4,674 s on 16 vCPUs (Intel Xeon).", "r²SCAN relaxation and single point of the cleaved cell, in our DFT code (11 atoms): 638 s on 8 vCPUs (AMD EPYC 9755)."]}